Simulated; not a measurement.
{"formula": "CaPtSn", "space_group": "P-62m", "property": "optical response and colour of a metal", "method": {"name": "r²SCAN", "program": "dft", "known_error": "In our tests on 21 metals, its reflectance near 633 nm missed the measured one by 4 percentage points in the median, but by 19 to 28 in copper, TiN and AuAl₂, and in an earlier test by 38 in VN."}, "notes": ["The spectrum is that of independent particles, without local fields or spin–orbit coupling. The free electrons' damping isn't calculated, but taken as 0.1 eV. The transitions between bands are smeared by 0.1 eV, and their lifetimes, which would smooth peaks and dips, are left out.", "A reflectance is a flat surface's at normal incidence, and the colour is that of its mirror reflection in daylight. They and ε are means over polarisations. The film is free-standing and has that mean ε, and the sunlight is AM1.5G. The sphere is far smaller than the wavelength, and a value for a range is a mean over photon energy.", "The lowest plasmon is taken as the first energy at which ε₁ rises through zero with an ε₂ under 2, or under 5 if that zero is sharp. The strongest peak of energy loss can lie far higher. Over 8 eV ε₁ often grazes zero, so the plasmon can be many eV wide, and another zero could have counted. Its energy hasn't been tested against measurement."], "caution": "The crystal's structure or ground state is in some doubt; see the notes after the results.", "values": {"unscreened_plasma_energy_of_free_electrons_eV": 3.79, "least_unscreened_plasma_energy_over_polarisations_eV": 3.35, "polarisation_of_plasmon_and_onset": "across c", "lowest_plasmon_eV": 13.02, "interband_onset_eV": null, "reflectance_percent": {"450 nm": 45, "550 nm": 56, "633 nm": 52, "650 nm": 53}, "permittivity_at_633_nm": {"ε1": -1.3, "ε2": 16}, "interband_ε2": {"0.5 eV": 67, "0.75 eV": 26, "1 eV": 28, "1.25 eV": 28, "1.5 eV": 17, "2 eV": 17, "3 eV": 12, "5 eV": 6.7}, "plasmonic_quality_−ε1/ε2_at_633_nm": 0.08, "colour_CIELAB": {"L*": 79, "a*": -6, "b*": 8, "C*": 10}, "sunlight_absorbed_by_an_opaque_piece_percent": 44, "daylight_through_a_10_nm_film_percent": 30, "width_of_hyperbolic_range_eV": 0.0, "absorption_of_a_small_sphere_in_water_um2_per_um3": {"400 to 700 nm": 19, "700 to 1350 nm": 5.6}, "mean_interband_ε2_from_800_to_2500_nm": 29}, "structure": {"cell": {"a": 7.395, "c": 4.193}, "sites": [["Ca", "3f", 0.4088, 0, 0], ["Pt", "1a", 0, 0, 0], ["Pt", "2d", "1/3", "2/3", 0.5], ["Sn", "3g", 0.7448, 0, 0.5]], "relaxed_in": "r²SCAN", "starting_structure": "a calculated one from the Open Quantum Materials Database"}, "ground_state": {"method": "r²SCAN", "program": "dft", "energy_above_hull_meV_per_atom": 42, "magnetic_order": "none"}, "notes_on_the_results": {"notes": ["The free electrons' plasma energy is 3.79 eV (4.0 across c and 3.4 along c). The plasmon is given for light polarised across c, where the crystal conducts best. That polarisation's ε₁ first rises through zero at 3.13 eV, but with an ε₂ of 8.1 that is too damped to count as a plasmon. The lowest zero that is sharp, or has little loss, is the plasmon at 13.02 eV.", "Up to 8 eV, the mean ε₂ of the transitions between bands has a local peak of 34 at 1.1 eV. For light polarised across c, the ε₂ of the transitions between bands is already over 1 at 0.3 eV, the lowest energy that is looked at, so no onset is given. A clear window, in which it stays under 1 just above the plasmon, is looked for only where the plasmon lies under 5 eV.", "At 633 nm, by axis, ε is −5.7 + 19i across c and 7.5 + 11i along c. Depending on the polarisation, it reflects 59% across c and 38% along c, a contrast of 22 points by the unrounded values.", "The absorption of a small sphere of it in water has no strong, clear peak between 0.5 and 5 eV, but rises to 76 μm² per μm³ by 5 eV. The sphere's plasmon needs ε₁ near −3.5 and a small ε₂.", "From 0.84 eV to 3.03 eV, ε₁ is negative for one polarisation and positive for another, and that is the widest of several such stretches. But to count as hyperbolic it has to be larger in size than ε₂ in both, and no such range is 0.05 eV wide. Within that stretch it comes nearest at 2.24 eV, where ε is −8.6 + 14i across c and 13 + 12i along c.", "The remaining notes are on the crystal's structure and ground state.", "The crystal lies 42 meV per atom above another structure of this formula, one from the Materials Project in space group Pnma."]}, "run_times": {"this_property": ["r²SCAN single point with independent-particle optics (9 atoms, 396 k-points, 152 bands, k·p interpolation between the k-points): 2.6 min on 4 vCPUs (Intel Xeon)."]}}